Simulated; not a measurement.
{"formula": "C16H18ClNO", "space_group": "P-1", "property": "band gap", "method": {"name": "HSE06, without phonons or spin–orbit coupling, but for the values that name the coupling", "program": "dft", "known_error": ""}, "notes": ["Coordinates of k are in the reciprocal axes of the conventional cell."], "structure": {"cell": {"a": 7.804, "b": 9.264, "c": 9.397, "alpha": 90.12, "beta": 104.21, "gamma": 94.89}, "sites": [["C", "2i", 0.0317, 0.2274, 0.3916], ["C", "2i", 0.0573, 0.1662, 0.1424], ["C", "2i", 0.0689, 0.612, 0.2928], ["C", "2i", 0.0739, 0.6616, 0.4339], ["C", "2i", 0.0759, 0.2728, 0.5419], ["C", "2i", 0.081, 0.3753, 0.8201], ["C", "2i", 0.1374, 0.7369, 0.6688], ["C", "2i", 0.1431, 0.873, 0.8947], ["C", "2i", 0.1437, 0.1583, 0.3075], ["C", "2i", 0.1763, 0.0027, 0.3535], ["C", "2i", 0.2239, 0.2572, 0.6577], ["C", "2i", 0.228, 0.3094, 0.7972], ["C", "2i", 0.2372, 0.7652, 0.8235], ["C", "2i", 0.347, 0.9532, 0.3353], ["C", "2i", 0.3744, 0.6119, 0.5939], ["C", "2i", 0.3874, 0.2968, 0.9222], ["H", "2i", 0.0818, 0.2772, 0.1084], ["H", "2i", 0.0679, 0.9247, 0.2952], ["H", "2i", 0.0824, 0.4156, 0.9288], ["H", "2i", 0.1209, 0.0967, 0.0804], ["H", "2i", 0.1729, 0.9821, 0.8572], ["H", "2i", 0.1968, 0.8744, 1.0138], ["H", "2i", 0.1788, -0.014, 0.4701], ["H", "2i", 0.2443, 0.6635, 0.8838], ["H", "2i", 0.274, 0.2202, 0.3295], ["H", "2i", 0.3343, 0.2015, 0.6401], ["H", "2i", 0.3732, 0.8088, 0.8291], ["H", "2i", 0.3507, 0.2836, 0.0267], ["H", "2i", 0.3621, 0.8364, 0.356], ["H", "2i", 0.36, 0.4973, 0.5634], ["H", "2i", 0.4343, 0.6239, 0.7112], ["H", "2i", 0.4628, 0.6706, 0.5357], ["H", "2i", 0.4813, 0.3933, 0.9333], ["H", "2i", 0.4584, 0.2043, 0.9045], ["O", "2i", 0.4659, 0.0295, 0.3039], ["N", "2i", 0.2028, 0.6696, 0.5642], ["Cl", "2i", 0.2513, 0.5419, 0.2494]], "relaxed_in": "r²SCAN+rVV10", "starting_structure": "a measured one from the Crystallography Open Database"}, "values": {"band_gap_eV": 3.92, "gap_type": "direct", "valence_top_at": "zone-boundary point k = (0.5, 0, −0.5)", "conduction_bottom_at": "zone-boundary point k = (0.5, 0, −0.5)", "least_direct_gap_eV": 3.92, "band_gap_with_spin_orbit_eV": 3.92}, "ground_state": {"method": "r²SCAN+rVV10", "program": "dft", "energy_above_hull_meV_per_atom": 181, "band_gap_eV": 2.96, "magnetic_order": "none"}, "notes_on_the_results": {"notes": ["The valence bands are as high at the zone-boundary point k = (−0.5, 0.5, 0.5), to within 0.01 eV.", "Spin–orbit coupling doesn't change the gap in r²SCAN on this structure, and so is taken not to change HSE06's.", "The remaining notes are on the crystal's structure and ground state.", "Its volume ends 8% smaller than in the measured structure from which it began. The calculation leaves out thermal and zero-point expansion."]}, "run_times": {"this_property": ["HSE06 single point with band energies (74 atoms, 18 k-points, bands at 6 k-points): 47 s on 32 vCPUs (Intel Xeon).", "r²SCAN single point, 2 runs (74 atoms): 12 s (3×3×3 k-mesh) and 36 s (60 k-points) on 16 vCPUs (Intel Xeon).", "r²SCAN single point with band energies, 3 runs (74 atoms, 3×3×3 k-mesh): from 19 s (bands at 15 k-points) to 39 s (bands at 46 k-points) on 16 vCPUs, summing to 90 s.", "r²SCAN+SOC single point with band energies (74 atoms, 3×3×3 k-mesh, with a search for the band edges over many further k-points): 40 s on 16 vCPUs (AMD EPYC).", "Together these used 73 vCPU-minutes.", "Of these, the runs added for a study of the band edges with spin–orbit coupling (methods run: r²SCAN, r²SCAN+SOC) used 47 vCPU-minutes.", "A calculation may also rest on runs that weren't added for it."]}}